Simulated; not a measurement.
{"formula": "La2C", "space_group": "Cmce", "property": "electric field gradients and quadrupole couplings", "method": {"name": "r²SCAN+rVV10", "program": "our DFT code", "known_error": "In our tests on 74 crystals, 83 quadrupole couplings of various elements lay typically 10% from the measured ones, and within 25% four times in five, though small ones can be far off."}, "notes": ["The gradients are for atoms at rest. Vzz is the tensor's principal value of largest size. A coupling is the size of eQVzz/h, for the isotope's tabulated quadrupole moment Q (Stone, IAEA, INDC(NDS)-0833, 2021)."], "caution": "Some of these results are doubtful; see the notes after them.", "values": {"sites": {"La": {"Vzz_1e21_V_per_m2": -11.5, "asymmetry": 0.36, "Vzz_axis": "at 58° to its shortest bond (to C)", "isotope": "139La", "quadrupole_coupling_size_MHz": 57.1, "highest_NQR_line_MHz": 12.1}, "C": {"Vzz_1e21_V_per_m2": 0.24, "asymmetry": 0.45}}}, "structure": {"cell": {"a": 3.712, "b": 6.461, "c": 13.764}, "sites": [["La", "8f", 0, 0.1642, 0.3947], ["C", "4a", 0, 0, 0]], "relaxed_in": "r²SCAN+rVV10", "starting_structure": "a calculated one from the Alexandria database"}, "ground_state": {"method": "r²SCAN+rVV10", "program": "our DFT code", "energy_above_hull_meV_per_atom": 0, "magnetic_order": "none"}, "repeats": [{"of": "a calculation of field gradients", "report": ["Electric field gradients at La, by VASP in r²SCAN+rVV10, for the crystal at rest. Vzz is the tensor's principal value of largest size, in 10²¹ V/m², and η its asymmetry. C_Q is the size of eQVzz/h, for ¹³⁹La, which has spin 7/2 and Q = +206 mb. Every atom is held where it was in our DFT code's calculation of the field gradients.", "La: Vzz = −11.5 at 58° to its shortest bond (to C) and η = 0.36, so ¹³⁹La has C_Q = 57.1 MHz and its highest NQR line at 12.1 MHz.", "Vzz at other sites: C +0.25.", "In our tests in r²SCAN, gradients of over 10²¹ V/m² differed between the two codes by 2.5% in the median, and by 14% or more at one site in ten.", "The number of sites follows from the structure, which the repeat holds, so it isn't checked."]}], "notes_on_the_results": {"notes": ["At C, a coarser mesh of k-points may change the gradient by up to a quarter, or by 0.04 × 10²¹ V/m² where it is small."]}, "run_times": {"this_property": ["Our DFT code, r²SCAN+rVV10 single point with electric field gradients, 2 runs (6 atoms): 10 s (1,296 k-points) and 15 s (2,420 k-points) on 16 vCPUs (AMD EPYC)."]}}